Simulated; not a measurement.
{"formula": "CaCoP2O7", "space_group": "P-1", "property": "magnetic ground state among collinear orders", "method": {"name": "r²SCAN+U (U = 2.3 eV on Co)", "program": "dft", "known_error": "On oxides and halides with a U in our tests, it told rightly whether a magnet has a net moment or is an antiferromagnet in 158 of 184, missed measured ordered moments by 0.3 μB on average, and gave an order to 10 of 11 that really have none. Its competing phases and elements may have used any of our builds. Put on one zero, their energies agreed within 0.13 meV per atom in nine of ten, but about one magnetic run in fifty ended in another state."}, "notes": ["The moments are spins alone, and a site's is that within a sphere whose radius is about 0.4 of its atom's shortest bond.", "A label such as O1 counts that element's sites, in the structure's order.", "A crystal with this formula and space group has been made, but this one began from another, predicted structure, and needn't have the same arrangement of atoms.", "In our tests on oxides, the gap in r²SCAN with a U missed measured ones by 0.5 eV on average, and was about as often too wide as too narrow."], "caution": "Some of these results are doubtful; see the notes after them.", "values": {"magnetic_order": "antiferromagnetic", "kind_of_order_is_decided_in_this_method": true, "net_moment_μB_per_formula_unit": 0.0, "site_moments_μB": {"Co": [2.66, -2.66], "O1": [0.04, -0.04]}, "list_of_orders": [{"order": "the ground state's order (spins opposed in none of the Co–Co pairs at 3.34 Å, none at 4.85 Å, all at 5.19 Å and all at 5.25 Å)", "energy_meV_per_magnetic_atom": -1.4}, {"order": "spins opposed in none of the Co–Co pairs at 3.34 Å, all at 4.85 Å, none at 5.19 Å and all at 5.25 Å", "energy_meV_per_magnetic_atom": -1.1}, {"order": "spins opposed in all of the Co–Co pairs at 3.34 Å, none at 4.85 Å, all at 5.19 Å and all at 5.25 Å", "energy_meV_per_magnetic_atom": -1.0}, {"order": "spins opposed in all of the Co–Co pairs at 3.34 Å, all at 4.85 Å, none at 5.19 Å and all at 5.25 Å", "energy_meV_per_magnetic_atom": -0.8}, {"order": "parallel spins", "energy_meV_per_magnetic_atom": 0}]}, "structure": {"cell": {"a": 6.565, "b": 6.462, "c": 6.544, "alpha": 83.16, "beta": 65.98, "gamma": 87.56}, "sites": [["Ca", "2i", 0.1914, 0.3694, 0.2634], ["Co", "2i", 0.225, 0.8505, 0.9001], ["P", "2i", 0.2544, 0.3585, 0.7666], ["P", "2i", 0.3252, 0.8729, 0.3617], ["O", "2i", 0.1326, 0.1777, 0.9474], ["O", "2i", 0.1383, 0.4383, 0.6179], ["O", "2i", 0.1509, 0.8786, 0.6008], ["O", "2i", 0.2565, 0.7643, 0.2071], ["O", "2i", 0.3025, 0.5268, 0.8869], ["O", "2i", 0.4328, 0.0857, 0.2514], ["O", "2i", 0.482, 0.27, 0.6009]], "relaxed_in": "r²SCAN+U (U = 2.3 eV on Co)", "starting_structure": "a calculated one from the Open Quantum Materials Database"}, "ground_state": {"method": "r²SCAN+U", "program": "dft", "energy_above_hull_meV_per_atom": 5}, "notes_on_the_results": {"notes": ["By their coarse meshes of k-points, the list's energies can be several meV off.", "The crystal lies 5 meV per atom above another structure of this formula, one built by analogy with a form of CaCuP₂O₇, in space group P2_1/c.", "Spins are parallel out to 4.85 Å, and opposed in all of the Co–Co pairs at 5.19 Å and in all at 5.25 Å. The spins form alternating (0 1 −1) layers, 4.1 Å apart.", "This is the lowest state found from 17 collinear starts. The list's distances and energies, per Co, are from rougher runs with fewer k-points, on the structure relaxed from parallel spins. With the full k-points, and relaxed only where that promised a gain, this state lies 1.4 meV per Co below parallel spins. Relaxing this order promised next to no gain, so its structure is the one to which the parallel start relaxed. The list leaves out further states, from −0.8 up.", "The electrons with a U may settle in several states, and this is the lowest that a search found in this cell."]}}